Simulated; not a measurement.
{"formula": "Cu2GaF6", "space_group": "Pnnm", "property": "band gap and magnetic moments under pressure", "method": {"name": "r²SCAN, from cells of slightly less and more volume with the shape and atoms relaxed, at 0 K", "program": "dft", "known_error": "In our tests of r²SCAN on nine mostly stiff crystals without moments, the gap's dE/d ln V was on average 1.0 eV from the measured one and its dE/dP 7 meV per GPa, though a soft crystal's error per GPa can be many times that, and those tests say nothing of a magnet's slopes."}, "notes": ["The remaining notes are on the crystal's structure and ground state.", "r²SCAN can choose the wrong magnetic order, or give one to a crystal that really has none."], "caution": "Some of these results are doubtful; see the notes after them.", "values": {"gap_slope_with_pressure_meV_per_GPa": -7.9, "gap_slope_with_log_volume_eV": 0.31, "least_direct_gap_slope_with_log_volume_eV": 0.49, "log_moment_slope_with_log_volume": 0.05, "hydrostatic_bulk_modulus_GPa": 39.7}, "structure": {"cell": {"a": 4.852, "b": 5.465, "c": 8.558}, "sites": [["Cu", "4e", 0, 0, 0.1898], ["Ga", "2c", 0, 0.5, 0], ["F", "4g", 0.1745, 0.1847, 0], ["F", "8h", 0.2326, 0.6299, 0.1565]], "relaxed_in": "r²SCAN", "starting_structure": "a calculated one from the Alexandria database"}, "ground_state": {"method": "r²SCAN", "program": "dft", "energy_above_hull_meV_per_atom": 73, "band_gap_eV": 0.06, "magnetic_order": "ferromagnetic", "kind_of_order_is_decided_in_this_method": false}, "notes_on_the_results": {"notes": ["With 1% less and more volume (steps of 0.01 in ln V), and the shape and atoms relaxed, in the same magnetic order, the pressure changes by +0.40 and −0.39 GPa, which is a bulk modulus of 39.7 GPa. Each 1% of volume changes a by 0.84%, b by 0.29% and c by −0.13%.", "The r²SCAN gap changes by −3 meV when squeezed and by +3 meV when stretched, so dE/d ln V is 0.31 eV and dE/dP is −7.9 meV per GPa.", "The least direct gap changes by −5 meV when squeezed and by +5 meV when stretched, so its dE/d ln V is 0.49 eV and its dE/dP is −12.4 meV per GPa.", "The integral of the spin density's size, which is 0.12 μB per atom, changes by −0.06% when squeezed and by +0.05% when stretched, so d ln m/d ln V is 0.05. The net moment doesn't change.", "A slope of under 1 eV in the volume is within the method's error, so even its sign is unsure.", "The remaining notes are on the crystal's structure and ground state.", "The magnetic order is undecided, since the lowest states are too close to rank with confidence.", "Without a U, the gap in r²SCAN of a compound with moments on an open d shell can be several times too narrow."]}, "run_times": {"this_property": ["r²SCAN relaxation in a fixed cell, 8 runs (18 atoms, 392 k-points, spin-polarised): from 21 s (1 step) to 56 s (5 steps) on 16 vCPUs (AMD EPYC), summing to 4.9 min.", "r²SCAN single point with band energies, 3 runs (18 atoms, 392 k-points, spin-polarised): from 23 s (bands at 197 k-points) to 48 s (bands at 198 k-points) on 16 vCPUs, summing to 1.7 min.", "Together these used 1.8 vCPU-hours."]}}